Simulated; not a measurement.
{"series": "Selective deposition: MoO₂Cl₂ [dichlorodioxomolybdenum], after AcOH [acetic acid], on two surfaces. The first is bare Mo(110), and the second is each member in turn", "what_changes": "the second surface", "about": "These values are gathered from the members' own records, and the series may have further members that aren't given here. A pair of members is compared in the methods that have both. The methods disagree on it if two put it in opposite orders, each by more than any stated margin, and it's otherwise too close to tell if one is within that margin. Signs are counted likewise. A percentage is null where the mean size is within the margin. Agreement between methods doesn't show that they're right.", "quantities": [{"quantity": "the inhibitor's binding energy on the first clean surface less that on the second, in eV, which is negative where the first binds it more strongly", "methods_and_checks": ["Plane-wave PAW DFT, on periodic slabs. Learned potentials quenched any glass and proposed the poses and paths, and r²SCAN+rVV10 refined the lowest, so it gives the structures, bond lengths and charges. The other functionals' energies are single points on those structures, with hybrids only where the slab has a gap. A lower pose or path may exist, and only a few sorts of first reaction were searched. This method's transition states missed our check against measurements: r²SCAN+rVV10 put 18 of 19, mostly of small molecules on silicon and metals, lower against the gas than experiments do, and was off by 0.38 eV on average (76% of their mean size, or 3.7 decades in a rate at 250 °C), and rev-vdW-DF2 by 0.30 eV (59%). A second check judged r²SCAN+rVV10's mean errors by pass marks that we fixed beforehand. Its measurements are mostly of small molecules, and its desorptions mostly of weakly bound ones, near 200 K. The 55 free-energy barriers to desorption from metals were 22% off, mostly too high, which passes, but is no better than guessing one value for all (rev-vdW-DF2 was 30% off, mostly too low, and misses). Without Au and Ag r²SCAN+rVV10's error is 32%, which would miss. The 31 on bare oxides and graphite were 18% off, which passes (rev-vdW-DF2 was 29% off, and misses). The 20 prefactors of desorption were 1.5 decades off, mostly too high, which only just passes, but is no better than guessing one value for all. The 16 free-energy barriers to a first reaction on metals were 26% off, mostly too low, which misses (rev-vdW-DF2 was 26% off, mostly too low, and misses). The 14 free-energy barriers to a layer's decomposition on metals were 51% off, mostly too high, which misses, and is no better than guessing one value for all (rev-vdW-DF2 was 50% off, and misses). The worst was four times too high, in a perfect layer that left its fragments no free site, and 3 more layers gave no value. The 10 chances that a precursor reacts at a collision were 4.2 decades off, too high in 8, which misses, and is no better than guessing one value for all (rev-vdW-DF2 was 4.0 decades off, too high in 8, and misses). About half of those references are our estimates from the dose that saturates a face, whereas the calculation is for its best site. The 12 chances that H₂ or CH₄ reacts at a collision with a metal were 1.6 decades off, too high in 12, which passes (rev-vdW-DF2 was 1.0 decades off, too high in 10, and passes). The 43 full layers' densities were 27% off, which misses. On metals the outcome was right for 42 of 43 molecules that react on heating, and 18 of 27 that leave whole, which misses. Another 5 of its slowest cases hadn't ended. No rate was checked for a precursor of Mo, Ru or Hf, on a native oxide, or for any precursor on a layer. These are calculated steps on ideal slabs, and no forecast of whether or where a film grows, even where the methods agree. A rule that we built on such steps called 22 of 50 published cases of selective deposition rightly (44%), where always saying “no selectivity” gets 25."], "members": [{"member": "AlN(0001), with NH₂ on three in four of the top Al atoms and NH₃ on the rest", "note": "Its binding on Mo(110) has these doubts. The bound molecule has a bond far longer than in the gas (C–O, by 20%), so it's only loosely called whole.", "r²SCAN+rVV10": -1.31, "rev-vdW-DF2": -1.15, "optB88-vdW": -1.11}, {"member": "amorphous HfO₂ with 6.7 OH per nm²", "note": "Its binding on Mo(110) has these doubts. The bound molecule has a bond far longer than in the gas (C–O, by 20%), so it's only loosely called whole.", "r²SCAN+rVV10": -0.62, "rev-vdW-DF2": -0.55, "optB88-vdW": -0.43}, {"member": "amorphous SiO₂ with 4.1 OH per nm²", "note": "Its binding on Mo(110) has these doubts. The bound molecule has a bond far longer than in the gas (C–O, by 20%), so it's only loosely called whole.", "r²SCAN+rVV10": -0.84, "rev-vdW-DF2": -0.64, "optB88-vdW": -0.54}, {"member": "amorphous Si₃N₄ with 4.3 NH₂ and 4.3 NH per nm²", "note": "Its binding on Mo(110) has these doubts. The bound molecule has a bond far longer than in the gas (C–O, by 20%), so it's only loosely called whole.", "r²SCAN+rVV10": -0.92, "rev-vdW-DF2": -0.76, "optB88-vdW": -0.68}, {"member": "amorphous Ta₂O₅ with 4.7 OH per nm²", "note": "Its binding on Mo(110) has these doubts. The bound molecule has a bond far longer than in the gas (C–O, by 20%), so it's only loosely called whole.", "r²SCAN+rVV10": -0.38, "rev-vdW-DF2": -0.27, "optB88-vdW": -0.13}, {"member": "amorphous TiO₂ with 4.1 OH per nm²", "note": "Its binding on Mo(110) has these doubts. The bound molecule has a bond far longer than in the gas (C–O, by 20%), so it's only loosely called whole.", "r²SCAN+rVV10": -0.6, "rev-vdW-DF2": -0.52, "optB88-vdW": -0.44}, {"member": "hydroxylated monoclinic ZrO₂(-111), with 4.5 bridging OH per nm²", "note": "Its binding on Mo(110) has these doubts. The bound molecule has a bond far longer than in the gas (C–O, by 20%), so it's only loosely called whole. Its binding on ZrO₂ has these doubts. The face has rearranged under the bound molecule, in that 1 of its Zr–O bonds parted. The binding includes that, and no barrier to it was searched for.", "r²SCAN+rVV10": -0.41, "rev-vdW-DF2": -0.32, "optB88-vdW": -0.25}, {"member": "methylated amorphous SiO₂ (a model of SiOCH), with 2.8 Si–CH₃ and 1.4 OH per nm²", "note": "Its binding on Mo(110) has these doubts. The bound molecule has a bond far longer than in the gas (C–O, by 20%), so it's only loosely called whole. Its binding on SiOCH has these doubts. The search for poses also met a reacted state (AcOH → C₂H₄O₂(CH₃)*, with what it took from the face in brackets) at about -1.0 eV in r²SCAN+rVV10, below the bound molecule and every product on the surface that is given. No path to it is given, so the molecule may be held more firmly than these values and rates suggest.", "r²SCAN+rVV10": -1.09, "rev-vdW-DF2": -0.9, "optB88-vdW": -0.77}], "agreement": {"margin": 0.05, "all methods": {"on_each_member's_sign": {"agree": 8, "disagree": 0}, "on_each_pair's_order": {"agree": 26, "disagree": 0, "too_close_to_tell": 2}}, "rev-vdW-DF2 against r²SCAN+rVV10": {"on_each_member's_sign": {"agree": 8, "disagree": 0}, "on_each_pair's_order": {"agree": 26, "disagree": 0, "too_close_to_tell": 2}, "mean_difference": 0.133, "mean_absolute_difference_as_percent_of_the_mean_size": 17.2, "mean_absolute_difference_in_changes_between_members_as_percent_of_their_mean_size": 15.5}, "optB88-vdW against r²SCAN+rVV10": {"on_each_member's_sign": {"agree": 8, "disagree": 0}, "on_each_pair's_order": {"agree": 26, "disagree": 0, "too_close_to_tell": 2}, "mean_difference": 0.227, "mean_absolute_difference_as_percent_of_the_mean_size": 29.5, "mean_absolute_difference_in_changes_between_members_as_percent_of_their_mean_size": 18.4}}}]}